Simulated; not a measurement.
{"formula": "HgCd2S3", "space_group": "Cmc2_1", "property": "lattice thermal conductivity", "of": {"temperature_K": 300}, "method": {"name": "the phonons' Boltzmann equation with three-phonon, four-phonon and isotope scattering, and wave-like tunnelling between branches, on forces from r²SCAN+rVV10", "program": "The DFT code, phono3py 4.13 and FourPhonon 1.3, with our own scripts for the force constants", "known_error": "In our test of r²SCAN near 300 K on 44 crystals that are bonded in three dimensions, it lay typically 13% above single crystals' measured values and 50% above polycrystals', and one in ten was off by a factor of 2."}, "notes": ["Hg and Cd are ordered here on sites with like surroundings, over which a real sample may mix them at random. The conductivity is the ordered model's. Scattering by disorder is left out, so the disordered alloy's may be several times lower, above all where it mixes unlike masses.", "The conductivity is a mean over directions, for the perfect lattice as it is at 0 K, whether or not that survives to this temperature.", "The force constants were fitted to the forces in 118 randomly displaced supercells, with Born charges found by perturbation theory with r²SCAN.", "The strongest bonds set the cubic forces' share, which says little of a loosely held atom.", "The carriers' medians are weighted by the heat that each mode carries, and that of the free path needn't be the product of the other two. These medians follow whichever modes still carry the heat, so more scattering can raise them.", "Branches are counted from the lowest at each wavevector.", "The phonons' mesh has 810 wavevectors, and a listed mode's share of the heat is that of all its equivalent wavevectors together. The modes nearest Γ also stand for the longer waves that the mesh misses, so their shares, and those of the lowest frequencies, depend on the mesh. The four-phonon rates are sampled at random, so the lifetime and share of a mode that is scattered mostly that way can be far off.", "Tunnelling between branches is in the conductivity, and is left out of the shares of the heat and of the medians.", "The grains' walls are taken to scatter every phonon. The values by axis within one grain have the bulk crystal's tunnelling.", "Wavevectors q are in the reciprocal axes of the conventional cell.", "The values leave out spin–orbit coupling.", "The remaining notes are on the crystal's structure and ground state.", "Without spin–orbit coupling, a narrow gap in r²SCAN+rVV10 of a compound of Sb, Te, Hg or Tl can be too wide as well as too narrow."], "values": {"conductivity_W_per_m_K": 1.3, "conductivity_by_axis_W_per_m_K": {"a": 1.3, "b": 1.2, "c": 1.5}, "isotopically_pure_conductivity_W_per_m_K": 1.3, "conductivity_in_100_nm_grains_W_per_m_K": 0.99, "conductivity_by_axis_within_one_100_nm_grain_W_per_m_K": {"a": 0.91, "b": 0.9, "c": 1.2}, "frequency_below_which_heat_is_carried_in_100_nm_grains_cm-1": {"50%": 48, "90%": 107}, "percent_of_heat_by_the_lowest_three_branches_in_100_nm_grains": 36, "lattice_thermal_diffusivity_mm2_per_s": 0.87, "isochoric_heat_capacity_MJ_per_m3_K": 1.53, "heat_carriers": {"median_free_path_nm": 11, "median_speed_km_per_s": 1.4, "median_lifetime_ps": 10, "percent_of_heat_capacity_that_carries_half_the_heat": 1.3}, "frequency_below_which_heat_is_carried_cm-1": {"50%": 28, "90%": 101}, "percent_of_heat_by_frequency_cm-1": {"0 to 20": 38, "20 to 40": 18, "40 to 60": 14, "60 to 80": 10, "80 to 100": 9, "100 to 120": 6, "over 120": 4}, "percent_of_heat_by_branch": {"1": 19, "2": 21, "3": 11, "4": 1, "5": 2, "6": 3, "7 to 36": 43}, "modes_that_carry_the_most_heat": [{"branch": 3, "at": "q = (0, 1/9, 0)", "equivalent_wavevectors": 2, "frequency_cm-1": 19, "speed_km_per_s": 3.7, "lifetime_ps": 44, "percent_of_heat": 3.0}, {"branch": 1, "at": "q = (1/5, 0, 0)", "equivalent_wavevectors": 2, "frequency_cm-1": 8, "speed_km_per_s": 1.5, "lifetime_ps": 230, "percent_of_heat": 2.7}, {"branch": 2, "at": "q = (1/5, 0, 1/9)", "equivalent_wavevectors": 4, "frequency_cm-1": 14, "speed_km_per_s": 2.4, "lifetime_ps": 47, "percent_of_heat": 2.5}, {"branch": 2, "at": "q = (1/5, 0, 0)", "equivalent_wavevectors": 2, "frequency_cm-1": 8, "speed_km_per_s": 1.6, "lifetime_ps": 170, "percent_of_heat": 2.2}, {"branch": 2, "at": "q = (0, 1/9, 1/9)", "equivalent_wavevectors": 4, "frequency_cm-1": 14, "speed_km_per_s": 2.3, "lifetime_ps": 45, "percent_of_heat": 2.2}, {"branch": 2, "at": "q = (0, 1/9, 0)", "equivalent_wavevectors": 2, "frequency_cm-1": 8, "speed_km_per_s": 1.6, "lifetime_ps": 180, "percent_of_heat": 2.2}, {"branch": 3, "at": "q = (1/5, 0, 0)", "equivalent_wavevectors": 2, "frequency_cm-1": 20, "speed_km_per_s": 3.6, "lifetime_ps": 31, "percent_of_heat": 2.1}, {"branch": 1, "at": "q = (1/5, 1/9, 1/9)", "equivalent_wavevectors": 8, "frequency_cm-1": 13, "speed_km_per_s": 1.9, "lifetime_ps": 34, "percent_of_heat": 1.9}], "heat_capacity_weighted_anharmonic_linewidth_percent_of_frequency": 3.0, "that_linewidth_without_four_phonon_scattering_percent": 1.8, "cubic_forces_at_classical_thermal_displacements_percent_of_harmonic": 25, "four_phonon_percent_of_heat_carrying_phonons_scattering": 33, "tunnelling_percent_of_conductivity": 10}, "structure": {"cell": {"a": 12.447, "b": 7.189, "c": 6.767}, "sites": [["Hg", "4a", 0, 0.1678, 0], ["Cd", "8b", 0.1669, 0.3331, 0.4997], ["S", "4a", 0, 0.1683, 0.6216], ["S", "8b", 0.1679, 0.3351, 0.125]], "relaxed_in": "r²SCAN+rVV10", "starting_structure": "a calculated one from the Alexandria database"}, "ground_state": {"method": "r²SCAN+rVV10", "program": "dft", "energy_above_hull_meV_per_atom": 17, "magnetic_order": "none"}, "notes_on_the_results": {"notes": ["The conductivity would be 71% higher without four-phonon scattering, and 2% lower in the relaxation-time approximation. The rise without four-phonon scattering is more than those collisions' share suggests, partly since it rests on modes with little other scattering, which are sampled coarsely.", "Our own correction for the longest sound waves, which phono3py's mesh samples poorly, gives 12% of the conductivity.", "Tunnelling isn't calculated again for the mean values without four-phonon scattering, with one isotope of each element and in grains, but is held at 0.13 W/(m K).", "By the fitted force constants, the lowest optical mode at Γ is 28 cm⁻¹, moving the atoms mostly along b, with 70% of its kinetic energy on Hg and 21% on Cd; and the lowest mode of the waves that double the cell, at q = (0, 0, 1/2), is 23 cm⁻¹, with 78% of its kinetic energy on Hg and 13% on Cd. Under 40 cm⁻¹ the fit can be off by tens of cm⁻¹, and can hide a weak instability.", "A separate calculation of its harmonic spectrum, by frozen waves, found no imaginary mode at its own wavevectors."]}, "run_times": {"this_property": ["Drawing of randomly displaced supercells: 2 s on 4 vCPUs (AMD EPYC).", "r²SCAN+rVV10 single point, 122 runs: from 9 s (36 atoms, 2×2×2 k-mesh) to 75 s (60 atoms, 16 k-points) on 16 vCPUs, summing to 39 min.", "r²SCAN DFPT permittivity and Born charges with their ground state (12 atoms, 96 k-points, 336-point k-mesh for the density and further k-points of its own for the field's response): 2.5 min on 16 vCPUs (AMD EPYC).", "phono3py and FourPhonon, phonon Boltzmann transport with three-phonon scattering and randomly sampled four-phonon processes, after a fit of force constants to given forces (12 atoms, 810 three-phonon q-points): 3.4 min on 16 vCPUs (AMD EPYC).", "Together these used 12 vCPU-hours."]}}